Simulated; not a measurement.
{"material": "amorphous Al₀.₇Hf₀.₃O₁N₀.₄₃ on GaN", "family": "amorphous insulators on GaN and silicon carbide", "design": {"channel": "GaN", "host": "Al", "guest": "Hf", "share": 0.3, "nitrogen": 0.3}, "what": "one periodic stack of amorphous Al₀.₇Hf₀.₃O₁N₀.₄₃ and GaN(0001), with two interfaces", "formula": "Al37Ga120Hf16H18N145O59", "method": "Quenched from the melt with the learned potential PET-MAD, and partly relaxed in r²SCAN with the channel's inner planes held. The barriers use this stack's line-up, HSE06 edges for the channel, and dielectric-dependent PBE0 edges for the vibrating glass. The channel is two mirrored halves, whose backs are capped with hydrogen and face each other across a gap.", "check_against_measurements": {"summary": "Barriers for holes were compared with 18 photoemission values from three groups, mostly of simple oxides on GaN. A change of insulator within one group's values was 0.63 eV off, against 1.03 eV for predicting no change, but among the metal oxides alone it was hardly better than predicting no change. Barriers for electrons failed the same check (1.6 eV off, no better than no change), and oxynitrides, the interface's own dipole and the other properties are unchecked.", "properties": {"barrier for holes": {"bar": "missed, with an error in a change of 0.63 eV, where 0.5 was allowed and predicting no change gives 1.03", "least_change_taken_as_resolved": "0.65 eV"}}, "failed": {"barrier for electrons": "an error in a change of 1.63 eV, against a bar of 0.50 and 1.60 for predicting no change"}}, "known_limit": "Against 12 measured cases on GaN and SiC, ten of this method's conduction edges were within about 0.8 eV, as often high as low. MgO's was about 3 eV too low, and that of an oxide of Al and Ti 1.5 eV too high. So a change in the barrier for electrons between insulators was no better than predicting none.", "caveats": ["By our own rule, a cell is partly crystallised if its cations' strongest Bragg peak is over half a perfect crystal's. Glassy ones have 0.15 to 0.4 of it, and some lie between.", "The hybrid's gaps of these glasses can miss those of real films by about 2 eV either way. Silica's is 9.9 eV against a measured 8.9 (Afanas'ev and Stesmans, 2000), and MgO's barriers on GaN are 2.3 eV for holes and 0.1 for electrons, against a measured 1.2 and 2.8 (Supardan and colleagues, 2019)."], "against_photoemission": "This very pair wasn't compared. In the check's Al₂O₃ on GaN, the insulator's conduction edge over the channel's valence edge is 0.13 eV above the median of 3 series of measurements (whose values span 0.8 eV), and the barrier for holes is within 0.1 eV of the median of 2 series of measurements (whose values span 0.8 eV). Nitrogen moves the valence edge, and this design may miss by another amount.", "quench_ps": 13.8, "partly_crystallised": false, "strongest_bragg_peak_of_the_cations": 0.252, "barriers_ev": {"electrons": 1.243, "holes": 0.662}, "r2scan_gap_at_one_k_point_ev": 1.73, "largest_force_left_ev_angstrom": 0.134, "structure_from_learned_potential": {"lattice_angstrom": [[9.567, 5.524, 0.0], [-9.567, 5.524, 0.0], [0.0, 0.0, 46.205]], "sites_fractional": [["Ga", 0.005, 0.5099, 0.6107], ["Ga", 0.1731, 0.8427, 0.6071], ["Ga", 0.0047, 0.0058, 0.6094], ["Ga", 0.1754, 0.3521, 0.6046], ["Ga", 0.3438, 0.6823, 0.6094], ["Ga", 0.3411, 0.1768, 0.6074], ["Ga", 0.5012, 0.5051, 0.6064], ["Ga", 0.6749, 0.8348, 0.6063], ["Ga", 0.5061, 0.0105, 0.6056], ["Ga", 0.6742, 0.3464, 0.6041], ["Ga", 0.8432, 0.6736, 0.6113], ["Ga", 0.8367, 0.1716, 0.6067], ["N", 0.1722, 0.6736, 0.5945], ["N", 0.3386, 0.0087, 0.5933], ["N", 0.1723, 0.1773, 0.595], ["N", 0.3392, 0.5168, 0.5919], ["N", 0.5098, 0.844, 0.594], ["N", 0.5043, 0.3397, 0.592], ["N", 0.6744, 0.6678, 0.5936], ["N", 0.8378, 0.0055, 0.5933], ["N", 0.6726, 0.175, 0.5931], ["N", 0.8437, 0.5113, 0.5937], ["N", 0.0065, 0.8421, 0.594], ["N", 0.0002, 0.3414, 0.5936], ["Ga", 0.1673, 0.6668, 0.552], ["Ga", 0.3334, 0.0009, 0.5509], ["Ga", 0.1669, 0.1672, 0.5518], ["Ga", 0.3345, 0.5028, 0.5505], ["Ga", 0.5008, 0.8336, 0.5513], ["Ga", 0.5, 0.334, 0.5505], ["Ga", 0.6685, 0.6662, 0.5515], ["Ga", 0.8342, 0.0006, 0.5512], ["Ga", 0.6677, 0.1675, 0.5506], ["Ga", 0.8363, 0.5032, 0.5515], ["Ga", 0.0001, 0.8339, 0.5519], ["Ga", 0.9993, 0.335, 0.5513], ["N", 0.0, 0.5, 0.5372], ["N", 0.1667, 0.8333, 0.5372], ["N", 0.0, 0.0, 0.5372], ["N", 0.1667, 0.3333, 0.5372], ["N", 0.3333, 0.6667, 0.5372], ["N", 0.3333, 0.1667, 0.5372], ["N", 0.5, 0.5, 0.5372], ["N", 0.6667, 0.8333, 0.5372], ["N", 0.5, 0.0, 0.5372], ["N", 0.6667, 0.3333, 0.5372], ["N", 0.8333, 0.6667, 0.5372], ["N", 0.8333, 0.1667, 0.5372], ["Ga", 0.0, 0.5, 0.4948], ["Ga", 0.1667, 0.8333, 0.4948], ["Ga", 0.0, 0.0, 0.4948], ["Ga", 0.1667, 0.3333, 0.4948], ["Ga", 0.3333, 0.6667, 0.4948], ["Ga", 0.3333, 0.1667, 0.4948], ["Ga", 0.5, 0.5, 0.4948], ["Ga", 0.6667, 0.8333, 0.4948], ["Ga", 0.5, 0.0, 0.4948], ["Ga", 0.6667, 0.3333, 0.4948], ["Ga", 0.8333, 0.6667, 0.4948], ["Ga", 0.8333, 0.1667, 0.4948], ["N", 0.1667, 0.6667, 0.481], ["N", 0.3333, 1.0, 0.481], ["N", 0.1667, 0.1667, 0.481], ["N", 0.3333, 0.5, 0.481], ["N", 0.5, 0.8333, 0.481], ["N", 0.5, 0.3333, 0.481], ["N", 0.6667, 0.6667, 0.481], ["N", 0.8333, 1.0, 0.481], ["N", 0.6667, 0.1667, 0.481], ["N", 0.8333, 0.5, 0.481], ["N", 0.0, 0.8333, 0.481], ["N", 1.0, 0.3333, 0.481], ["Ga", 0.1667, 0.6667, 0.4386], ["Ga", 0.3333, 1.0, 0.4386], ["Ga", 0.1667, 0.1667, 0.4386], ["Ga", 0.3333, 0.5, 0.4386], ["Ga", 0.5, 0.8333, 0.4386], ["Ga", 0.5, 0.3333, 0.4386], ["Ga", 0.6667, 0.6667, 0.4386], ["Ga", 0.8333, 1.0, 0.4386], ["Ga", 0.6667, 0.1667, 0.4386], ["Ga", 0.8333, 0.5, 0.4386], ["Ga", 0.0, 0.8333, 0.4386], ["Ga", 1.0, 0.3333, 0.4386], ["N", 0.0, 0.5, 0.4248], ["N", 0.1667, 0.8333, 0.4248], ["N", 0.0, 0.0, 0.4248], ["N", 0.1667, 0.3333, 0.4248], ["N", 0.3333, 0.6667, 0.4248], ["N", 0.3333, 0.1667, 0.4248], ["N", 0.5, 0.5, 0.4248], ["N", 0.6667, 0.8333, 0.4248], ["N", 0.5, 0.0, 0.4248], ["N", 0.6667, 0.3333, 0.4248], ["N", 0.8333, 0.6667, 0.4248], ["N", 0.8333, 0.1667, 0.4248], ["Ga", 0.0, 0.5, 0.3824], ["Ga", 0.1667, 0.8333, 0.3824], ["Ga", 0.0, 0.0, 0.3824], ["Ga", 0.1667, 0.3333, 0.3824], ["Ga", 0.3333, 0.6667, 0.3824], ["Ga", 0.3333, 0.1667, 0.3824], ["Ga", 0.5, 0.5, 0.3824], ["Ga", 0.6667, 0.8333, 0.3824], ["Ga", 0.5, 0.0, 0.3824], ["Ga", 0.6667, 0.3333, 0.3824], ["Ga", 0.8333, 0.6667, 0.3824], ["Ga", 0.8333, 0.1667, 0.3824], ["N", 0.1667, 0.6667, 0.3685], ["N", 0.3333, 1.0, 0.3685], ["N", 0.1667, 0.1667, 0.3685], ["N", 0.3333, 0.5, 0.3685], ["N", 0.5, 0.8333, 0.3685], ["N", 0.5, 0.3333, 0.3685], ["N", 0.6667, 0.6667, 0.3685], ["N", 0.8333, 1.0, 0.3685], ["N", 0.6667, 0.1667, 0.3685], ["N", 0.8333, 0.5, 0.3685], ["N", 0.0, 0.8333, 0.3685], ["N", 1.0, 0.3333, 0.3685], ["H", 0.3333, 1.0, 0.3465], ["H", 0.1667, 0.1667, 0.3465], ["H", 0.3333, 0.5, 0.3465], ["H", 0.5, 0.8333, 0.3465], ["H", 0.6667, 0.6667, 0.3465], ["H", 0.6667, 0.1667, 0.3465], ["H", 0.8333, 0.5, 0.3465], ["H", 0.0, 0.8333, 0.3465], ["H", 1.0, 0.3333, 0.3465], ["Ga", 0.0002, 0.4938, 0.0036], ["Ga", 0.1633, 0.8248, 0.0008], ["Ga", 0.0077, 0.9988, 0.9973], ["Ga", 0.1683, 0.3326, 0.0021], ["Ga", 0.337, 0.6669, 0.0004], ["Ga", 0.332, 0.1636, 0.0008], ["Ga", 0.501, 0.4992, 0.9993], ["Ga", 0.6698, 0.8336, 0.9983], ["Ga", 0.5021, 0.9996, 0.9995], ["Ga", 0.6664, 0.3321, 0.001], ["Ga", 0.8322, 0.6637, 0.9981], ["Ga", 0.8334, 0.163, 0.0008], ["N", 0.1687, 0.6616, 0.0149], ["N", 0.3311, 0.995, 0.0133], ["N", 0.1675, 0.1652, 0.0138], ["N", 0.3351, 0.5001, 0.014], ["N", 0.504, 0.8347, 0.0137], ["N", 0.4985, 0.3308, 0.0143], ["N", 0.668, 0.6661, 0.0133], ["N", 0.8391, 0.9984, 0.0128], ["N", 0.6677, 0.1658, 0.0139], ["N", 0.8331, 0.4982, 0.0141], ["N", 0.9989, 0.8291, 0.0134], ["N", 0.9997, 0.3274, 0.015], ["Ga", 0.1678, 0.6667, 0.0569], ["Ga", 0.3332, 0.9993, 0.056], ["Ga", 0.1662, 0.1655, 0.0563], ["Ga", 0.3342, 0.5005, 0.0564], ["Ga", 0.5012, 0.8338, 0.056], ["Ga", 0.4997, 0.3334, 0.0563], ["Ga", 0.6672, 0.6669, 0.0556], ["Ga", 0.8344, 0.9992, 0.0554], ["Ga", 0.6668, 0.1666, 0.0563], ["Ga", 0.8328, 0.5006, 0.0564], ["Ga", 0.9993, 0.8327, 0.0557], ["Ga", 0.9997, 0.332, 0.0571], ["N", 0.0, 0.5, 0.0701], ["N", 0.1667, 0.8333, 0.0701], ["N", 0.0, 0.0, 0.0701], ["N", 0.1667, 0.3333, 0.0701], ["N", 0.3333, 0.6667, 0.0701], ["N", 0.3333, 0.1667, 0.0701], ["N", 0.5, 0.5, 0.0701], ["N", 0.6667, 0.8333, 0.0701], ["N", 0.5, 0.0, 0.0701], ["N", 0.6667, 0.3333, 0.0701], ["N", 0.8333, 0.6667, 0.0701], ["N", 0.8333, 0.1667, 0.0701], ["Ga", 0.0, 0.5, 0.1124], ["Ga", 0.1667, 0.8333, 0.1124], ["Ga", 0.0, 0.0, 0.1124], ["Ga", 0.1667, 0.3333, 0.1124], ["Ga", 0.3333, 0.6667, 0.1124], ["Ga", 0.3333, 0.1667, 0.1124], ["Ga", 0.5, 0.5, 0.1124], ["Ga", 0.6667, 0.8333, 0.1124], ["Ga", 0.5, 0.0, 0.1124], ["Ga", 0.6667, 0.3333, 0.1124], ["Ga", 0.8333, 0.6667, 0.1124], ["Ga", 0.8333, 0.1667, 0.1124], ["N", 0.1667, 0.6667, 0.1263], ["N", 0.3333, 1.0, 0.1263], ["N", 0.1667, 0.1667, 0.1263], ["N", 0.3333, 0.5, 0.1263], ["N", 0.5, 0.8333, 0.1263], ["N", 0.5, 0.3333, 0.1263], ["N", 0.6667, 0.6667, 0.1263], ["N", 0.8333, 1.0, 0.1263], ["N", 0.6667, 0.1667, 0.1263], ["N", 0.8333, 0.5, 0.1263], ["N", 0.0, 0.8333, 0.1263], ["N", 1.0, 0.3333, 0.1263], ["Ga", 0.1667, 0.6667, 0.1686], ["Ga", 0.3333, 1.0, 0.1686], ["Ga", 0.1667, 0.1667, 0.1686], ["Ga", 0.3333, 0.5, 0.1686], ["Ga", 0.5, 0.8333, 0.1686], ["Ga", 0.5, 0.3333, 0.1686], ["Ga", 0.6667, 0.6667, 0.1686], ["Ga", 0.8333, 1.0, 0.1686], ["Ga", 0.6667, 0.1667, 0.1686], ["Ga", 0.8333, 0.5, 0.1686], ["Ga", 0.0, 0.8333, 0.1686], ["Ga", 1.0, 0.3333, 0.1686], ["N", 0.0, 0.5, 0.1825], ["N", 0.1667, 0.8333, 0.1825], ["N", 0.0, 0.0, 0.1825], ["N", 0.1667, 0.3333, 0.1825], ["N", 0.3333, 0.6667, 0.1825], ["N", 0.3333, 0.1667, 0.1825], ["N", 0.5, 0.5, 0.1825], ["N", 0.6667, 0.8333, 0.1825], ["N", 0.5, 0.0, 0.1825], ["N", 0.6667, 0.3333, 0.1825], ["N", 0.8333, 0.6667, 0.1825], ["N", 0.8333, 0.1667, 0.1825], ["Ga", 0.0, 0.5, 0.2248], ["Ga", 0.1667, 0.8333, 0.2248], ["Ga", 0.0, 0.0, 0.2248], ["Ga", 0.1667, 0.3333, 0.2248], ["Ga", 0.3333, 0.6667, 0.2248], ["Ga", 0.3333, 0.1667, 0.2248], ["Ga", 0.5, 0.5, 0.2248], ["Ga", 0.6667, 0.8333, 0.2248], ["Ga", 0.5, 0.0, 0.2248], ["Ga", 0.6667, 0.3333, 0.2248], ["Ga", 0.8333, 0.6667, 0.2248], ["Ga", 0.8333, 0.1667, 0.2248], ["N", 0.1667, 0.6667, 0.2387], ["N", 0.3333, 1.0, 0.2387], ["N", 0.1667, 0.1667, 0.2387], ["N", 0.3333, 0.5, 0.2387], ["N", 0.5, 0.8333, 0.2387], ["N", 0.5, 0.3333, 0.2387], ["N", 0.6667, 0.6667, 0.2387], ["N", 0.8333, 1.0, 0.2387], ["N", 0.6667, 0.1667, 0.2387], ["N", 0.8333, 0.5, 0.2387], ["N", 0.0, 0.8333, 0.2387], ["N", 1.0, 0.3333, 0.2387], ["H", 0.3333, 1.0, 0.2608], ["H", 0.1667, 0.1667, 0.2608], ["H", 0.3333, 0.5, 0.2608], ["H", 0.5, 0.8333, 0.2608], ["H", 0.6667, 0.6667, 0.2608], ["H", 0.6667, 0.1667, 0.2608], ["H", 0.8333, 0.5, 0.2608], ["H", 0.0, 0.8333, 0.2608], ["H", 1.0, 0.3333, 0.2608], ["O", 0.66, 0.6653, 0.7989], ["Hf", 0.8042, 0.7998, 0.8731], ["O", 0.92, 0.6159, 0.7047], ["Al", 0.9906, 0.6245, 0.9483], ["Al", 0.6987, 0.9021, 0.7225], ["O", 0.342, 0.4963, 0.914], ["O", 0.6513, 0.9304, 0.7962], ["O", 0.446, 0.1441, 0.9102], ["N", 0.8328, 0.6441, 0.9558], ["N", 0.5034, 0.0192, 0.958], ["Hf", 0.5056, 0.672, 0.9319], ["Al", 0.5299, 0.7487, 0.6696], ["O", 0.1176, 0.9481, 0.7032], ["O", 0.3748, 0.1976, 0.6475], ["Al", 0.3693, 0.4238, 0.7783], ["Al", 0.5131, 0.368, 0.727], ["Al", 0.1818, 0.531, 0.7756], ["N", 0.6071, 0.9177, 0.6908], ["Hf", 0.9947, 0.9893, 0.7254], ["N", 0.7332, 0.9159, 0.8531], ["O", 0.1062, 0.6738, 0.8636], ["O", 0.5901, 0.7612, 0.7468], ["O", 0.0261, 0.6043, 0.9122], ["O", 0.8328, 0.1671, 0.6486], ["Al", 0.3614, 0.9957, 0.8225], ["Hf", 0.5252, 0.8726, 0.8651], ["Al", 0.4966, 0.1772, 0.9458], ["N", 0.9852, 0.8582, 0.8981], ["O", 0.3367, 0.1651, 0.9593], ["O", 0.9838, 0.0657, 0.8054], ["Hf", 0.8269, 0.4384, 0.6769], ["Hf", 0.5669, 0.3023, 0.8146], ["Hf", 0.0923, 0.8779, 0.7895], ["O", 0.6628, 0.5459, 0.7319], ["Al", 0.3276, 0.1345, 0.7675], ["Al", 0.1541, 0.1616, 0.8283], ["O", 0.6399, 0.3318, 0.9602], ["Al", 0.197, 0.6853, 0.832], ["O", 0.186, 0.5043, 0.7008], ["O", 0.5726, 0.2988, 0.858], ["O", 0.4488, 0.3183, 0.784], ["Al", 0.808, 0.009, 0.8191], ["O", 0.197, 0.8511, 0.6477], ["O", 0.509, 0.0309, 0.6474], ["Al", 0.6728, 0.0745, 0.6695], ["O", 0.3874, 0.9832, 0.6995], ["O", 0.8417, 0.1728, 0.8331], ["Al", 0.5334, 0.2214, 0.6644], ["N", 0.8744, 0.691, 0.6523], ["O", 0.1517, 0.7745, 0.9614], ["O", 0.2333, 0.8921, 0.9098], ["N", 0.8151, 0.8299, 0.7055], ["O", 0.9999, 0.3344, 0.9091], ["O", 0.6327, 0.0677, 0.7437], ["O", 0.9436, 0.7714, 0.8178], ["Al", 0.2221, 0.3836, 0.7195], ["O", 0.6184, 0.4459, 0.9079], ["Hf", 0.8996, 0.376, 0.8193], ["N", 0.4577, 0.0041, 0.8547], ["Al", 0.3813, 0.3465, 0.6674], ["Al", 0.8351, 0.6906, 0.725], ["O", 0.1553, 0.1181, 0.7575], ["Al", 0.0807, 0.7631, 0.8921], ["N", 0.2195, 0.3191, 0.8049], ["Al", 0.5326, 0.6046, 0.7273], ["O", 0.2564, 0.9507, 0.7562], ["O", 0.8174, 0.2377, 0.7808], ["N", 0.2456, 0.0682, 0.8112], ["Al", 0.0473, 0.4933, 0.8846], ["O", 0.6771, 0.7166, 0.9059], ["Al", 0.6556, 0.4896, 0.9435], ["N", 0.493, 0.8375, 0.9095], ["O", 0.9935, 0.4757, 0.9628], ["N", 0.4951, 0.4952, 0.9582], ["O", 0.1832, 0.4678, 0.8691], ["O", 0.9043, 0.38, 0.8627], ["O", 0.7194, 0.6072, 0.8546], ["O", 0.6788, 0.3529, 0.6442], ["Al", 0.1933, 0.5398, 0.6629], ["O", 0.097, 0.1933, 0.8624], ["O", 0.5221, 0.1096, 0.7989], ["Hf", 0.3022, 0.4988, 0.8322], ["Al", 0.3519, 0.8728, 0.6665], ["Hf", 0.3497, 0.8471, 0.9375], ["Al", 0.6488, 0.0787, 0.7809], ["Al", 0.5727, 0.4541, 0.8728], ["N", 0.9829, 0.0076, 0.65], ["N", 0.4051, 0.4279, 0.858], ["O", 0.5102, 0.341, 0.6896], ["N", 0.7615, 0.4504, 0.8098], ["O", 0.4443, 0.4799, 0.6432], ["N", 0.6794, 0.8446, 0.957], ["Hf", 0.1806, 0.0419, 0.925], ["Al", 0.5398, 0.1071, 0.7186], ["O", 0.3697, 0.713, 0.8429], ["N", 0.3775, 0.5918, 0.7885], ["N", 0.6649, 0.2154, 0.6904], ["N", 0.3555, 0.7094, 0.6519], ["O", 0.9657, 0.1559, 0.7056], ["Hf", 0.6937, 0.0168, 0.9323], ["Al", 0.0872, 0.2072, 0.7785], ["O", 0.6883, 0.1284, 0.8933], ["O", 0.1613, 0.3396, 0.9612], ["O", 0.2329, 0.8267, 0.8098], ["O", 0.1757, 0.7415, 0.6975], ["Al", 0.5438, 0.152, 0.8801], ["Al", 0.0797, 0.5735, 0.7175], ["Al", 0.0023, 0.33, 0.947], ["O", 0.1362, 0.625, 0.7524], ["O", 0.2266, 0.2843, 0.6889], ["Al", 0.7734, 0.6238, 0.8165], ["O", 0.3612, 0.6918, 0.9597], ["N", 0.0376, 0.9877, 0.9568], ["O", 0.4933, 0.613, 0.6926], ["Al", 0.2515, 0.3598, 0.8843], ["O", 0.9549, 0.8129, 0.7529], ["O", 0.8415, 0.0257, 0.7477], ["Al", 0.8389, 0.8321, 0.6643], ["Al", 0.0446, 0.7205, 0.6674], ["Hf", 0.8885, 0.1694, 0.878], ["O", 0.679, 0.8043, 0.6461], ["Hf", 0.0266, 0.1909, 0.6651], ["Al", 0.2279, 0.8988, 0.719], ["Hf", 0.8842, 0.2322, 0.738], ["O", 0.1527, 0.3782, 0.6442], ["O", 0.4689, 0.1989, 0.7396], ["O", 0.9211, 0.3978, 0.713], ["N", 0.3883, 0.4289, 0.7386], ["Al", 0.3179, 0.3709, 0.9414], ["Hf", 0.8579, 0.8535, 0.9359], ["N", 0.8489, 0.015, 0.9095], ["N", 0.0189, 0.5338, 0.6543], ["Al", 0.5657, 0.7388, 0.7851], ["N", 0.0916, 0.3421, 0.753], ["O", 0.2366, 0.2381, 0.9133], ["O", 0.844, 0.1805, 0.9598], ["N", 0.1073, 0.517, 0.8125]]}, "structure_after_r2scan": {"lattice_angstrom": [[9.567, 5.524, 0.0], [-9.567, 5.524, 0.0], [0.0, 0.0, 46.205]], "sites_fractional": [["Ga", 0.9994, 0.5047, 0.6105], ["Ga", 0.1734, 0.8414, 0.6076], ["Ga", 0.0003, 0.0026, 0.6091], ["Ga", 0.1685, 0.3462, 0.6043], ["Ga", 0.3353, 0.6739, 0.609], ["Ga", 0.3379, 0.1779, 0.608], ["Ga", 0.5019, 0.5066, 0.6054], ["Ga", 0.6718, 0.8327, 0.6059], ["Ga", 0.5022, 0.0073, 0.6049], ["Ga", 0.6693, 0.3428, 0.6045], ["Ga", 0.8415, 0.6731, 0.6103], ["Ga", 0.8322, 0.168, 0.6078], ["N", 0.1671, 0.6699, 0.5942], ["N", 0.3359, 0.0091, 0.5935], ["N", 0.1682, 0.1742, 0.5947], ["N", 0.3349, 0.5101, 0.592], ["N", 0.504, 0.8386, 0.594], ["N", 0.5019, 0.3399, 0.592], ["N", 0.6739, 0.6683, 0.5926], ["N", 0.8338, 0.0039, 0.5932], ["N", 0.6698, 0.1728, 0.5932], ["N", 0.839, 0.5073, 0.5937], ["N", 0.0071, 0.8414, 0.5937], ["N", 0.9946, 0.3371, 0.5935], ["Ga", 0.1663, 0.6664, 0.5519], ["Ga", 0.3326, 0.0009, 0.5511], ["Ga", 0.1665, 0.1667, 0.5517], ["Ga", 0.3338, 0.502, 0.5505], ["Ga", 0.5002, 0.8329, 0.5513], ["Ga", 0.4998, 0.334, 0.5505], ["Ga", 0.6687, 0.6665, 0.551], ["Ga", 0.8337, 0.0007, 0.5512], ["Ga", 0.6679, 0.1676, 0.5508], ["Ga", 0.8356, 0.5026, 0.5515], ["Ga", 0.0006, 0.8341, 0.5518], ["Ga", 0.9981, 0.3342, 0.5513], ["N", 0.0, 0.5, 0.5372], ["N", 0.1667, 0.8333, 0.5372], ["N", 0.0, 0.0, 0.5372], ["N", 0.1667, 0.3333, 0.5372], ["N", 0.3333, 0.6667, 0.5372], ["N", 0.3333, 0.1667, 0.5372], ["N", 0.5, 0.5, 0.5372], ["N", 0.6667, 0.8333, 0.5372], ["N", 0.5, 0.0, 0.5372], ["N", 0.6667, 0.3333, 0.5372], ["N", 0.8333, 0.6667, 0.5372], ["N", 0.8333, 0.1667, 0.5372], ["Ga", 0.0, 0.5, 0.4948], ["Ga", 0.1667, 0.8333, 0.4948], ["Ga", 0.0, 0.0, 0.4948], ["Ga", 0.1667, 0.3333, 0.4948], ["Ga", 0.3333, 0.6667, 0.4948], ["Ga", 0.3333, 0.1667, 0.4948], ["Ga", 0.5, 0.5, 0.4948], ["Ga", 0.6667, 0.8333, 0.4948], ["Ga", 0.5, 0.0, 0.4948], ["Ga", 0.6667, 0.3333, 0.4948], ["Ga", 0.8333, 0.6667, 0.4948], ["Ga", 0.8333, 0.1667, 0.4948], ["N", 0.1667, 0.6667, 0.481], ["N", 0.3333, 1.0, 0.481], ["N", 0.1667, 0.1667, 0.481], ["N", 0.3333, 0.5, 0.481], ["N", 0.5, 0.8333, 0.481], ["N", 0.5, 0.3333, 0.481], ["N", 0.6667, 0.6667, 0.481], ["N", 0.8333, 1.0, 0.481], ["N", 0.6667, 0.1667, 0.481], ["N", 0.8333, 0.5, 0.481], ["N", 0.0, 0.8333, 0.481], ["N", 1.0, 0.3333, 0.481], ["Ga", 0.1667, 0.6667, 0.4386], ["Ga", 0.3333, 1.0, 0.4386], ["Ga", 0.1667, 0.1667, 0.4386], ["Ga", 0.3333, 0.5, 0.4386], ["Ga", 0.5, 0.8333, 0.4386], ["Ga", 0.5, 0.3333, 0.4386], ["Ga", 0.6667, 0.6667, 0.4386], ["Ga", 0.8333, 1.0, 0.4386], ["Ga", 0.6667, 0.1667, 0.4386], ["Ga", 0.8333, 0.5, 0.4386], ["Ga", 0.0, 0.8333, 0.4386], ["Ga", 1.0, 0.3333, 0.4386], ["N", 0.0, 0.5, 0.4248], ["N", 0.1667, 0.8333, 0.4248], ["N", 0.0, 0.0, 0.4248], ["N", 0.1667, 0.3333, 0.4248], ["N", 0.3333, 0.6667, 0.4248], ["N", 0.3333, 0.1667, 0.4248], ["N", 0.5, 0.5, 0.4248], ["N", 0.6667, 0.8333, 0.4248], ["N", 0.5, 0.0, 0.4248], ["N", 0.6667, 0.3333, 0.4248], ["N", 0.8333, 0.6667, 0.4248], ["N", 0.8333, 0.1667, 0.4248], ["Ga", 0.0, 0.5, 0.3824], ["Ga", 0.1667, 0.8333, 0.3824], ["Ga", 0.0, 0.0, 0.3824], ["Ga", 0.1667, 0.3333, 0.3824], ["Ga", 0.3333, 0.6667, 0.3824], ["Ga", 0.3333, 0.1667, 0.3824], ["Ga", 0.5, 0.5, 0.3824], ["Ga", 0.6667, 0.8333, 0.3824], ["Ga", 0.5, 0.0, 0.3824], ["Ga", 0.6667, 0.3333, 0.3824], ["Ga", 0.8333, 0.6667, 0.3824], ["Ga", 0.8333, 0.1667, 0.3824], ["N", 0.1667, 0.6667, 0.3685], ["N", 0.3333, 1.0, 0.3685], ["N", 0.1667, 0.1667, 0.3685], ["N", 0.3333, 0.5, 0.3685], ["N", 0.5, 0.8333, 0.3685], ["N", 0.5, 0.3333, 0.3685], ["N", 0.6667, 0.6667, 0.3685], ["N", 0.8333, 1.0, 0.3685], ["N", 0.6667, 0.1667, 0.3685], ["N", 0.8333, 0.5, 0.3685], ["N", 0.0, 0.8333, 0.3685], ["N", 1.0, 0.3333, 0.3685], ["H", 0.3333, 1.0, 0.3465], ["H", 0.1667, 0.1667, 0.3465], ["H", 0.3333, 0.5, 0.3465], ["H", 0.5, 0.8333, 0.3465], ["H", 0.6667, 0.6667, 0.3465], ["H", 0.6667, 0.1667, 0.3465], ["H", 0.8333, 0.5, 0.3465], ["H", 0.0, 0.8333, 0.3465], ["H", 1.0, 0.3333, 0.3465], ["Ga", 0.998, 0.4899, 0.0035], ["Ga", 0.1586, 0.8204, 0.0005], ["Ga", 0.0064, 0.9962, 0.9963], ["Ga", 0.1641, 0.3295, 0.0019], ["Ga", 0.3339, 0.6641, 0.0011], ["Ga", 0.3299, 0.1647, 0.0004], ["Ga", 0.4989, 0.4967, 0.9997], ["Ga", 0.6664, 0.831, 0.9988], ["Ga", 0.4975, 0.9972, 0.999], ["Ga", 0.6635, 0.3284, 0.0006], ["Ga", 0.8285, 0.6599, 0.9984], ["Ga", 0.8293, 0.1581, 0.0008], ["N", 0.1656, 0.6586, 0.0152], ["N", 0.3266, 0.9937, 0.0128], ["N", 0.1645, 0.1625, 0.0138], ["N", 0.3317, 0.4967, 0.0142], ["N", 0.5007, 0.8334, 0.014], ["N", 0.4975, 0.3285, 0.0146], ["N", 0.6657, 0.664, 0.0137], ["N", 0.8377, 0.9957, 0.0128], ["N", 0.6646, 0.1626, 0.0137], ["N", 0.8307, 0.4947, 0.014], ["N", 0.9959, 0.8265, 0.0133], ["N", 0.996, 0.3234, 0.0152], ["Ga", 0.1673, 0.6663, 0.0569], ["Ga", 0.3325, 0.9992, 0.0557], ["Ga", 0.1658, 0.1651, 0.0561], ["Ga", 0.3337, 0.5, 0.0563], ["Ga", 0.5009, 0.834, 0.056], ["Ga", 0.4996, 0.3331, 0.0563], ["Ga", 0.6669, 0.6667, 0.0557], ["Ga", 0.8345, 0.9989, 0.0553], ["Ga", 0.6663, 0.1662, 0.0561], ["Ga", 0.8323, 0.5, 0.0563], ["Ga", 0.9989, 0.8326, 0.0555], ["Ga", 0.9994, 0.3316, 0.0571], ["N", 0.0, 0.5, 0.0701], ["N", 0.1667, 0.8333, 0.0701], ["N", 0.0, 0.0, 0.0701], ["N", 0.1667, 0.3333, 0.0701], ["N", 0.3333, 0.6667, 0.0701], ["N", 0.3333, 0.1667, 0.0701], ["N", 0.5, 0.5, 0.0701], ["N", 0.6667, 0.8333, 0.0701], ["N", 0.5, 0.0, 0.0701], ["N", 0.6667, 0.3333, 0.0701], ["N", 0.8333, 0.6667, 0.0701], ["N", 0.8333, 0.1667, 0.0701], ["Ga", 0.0, 0.5, 0.1124], ["Ga", 0.1667, 0.8333, 0.1124], ["Ga", 0.0, 0.0, 0.1124], ["Ga", 0.1667, 0.3333, 0.1124], ["Ga", 0.3333, 0.6667, 0.1124], ["Ga", 0.3333, 0.1667, 0.1124], ["Ga", 0.5, 0.5, 0.1124], ["Ga", 0.6667, 0.8333, 0.1124], ["Ga", 0.5, 0.0, 0.1124], ["Ga", 0.6667, 0.3333, 0.1124], ["Ga", 0.8333, 0.6667, 0.1124], ["Ga", 0.8333, 0.1667, 0.1124], ["N", 0.1667, 0.6667, 0.1263], ["N", 0.3333, 1.0, 0.1263], ["N", 0.1667, 0.1667, 0.1263], ["N", 0.3333, 0.5, 0.1263], ["N", 0.5, 0.8333, 0.1263], ["N", 0.5, 0.3333, 0.1263], ["N", 0.6667, 0.6667, 0.1263], ["N", 0.8333, 1.0, 0.1263], ["N", 0.6667, 0.1667, 0.1263], ["N", 0.8333, 0.5, 0.1263], ["N", 0.0, 0.8333, 0.1263], ["N", 1.0, 0.3333, 0.1263], ["Ga", 0.1667, 0.6667, 0.1686], ["Ga", 0.3333, 1.0, 0.1686], ["Ga", 0.1667, 0.1667, 0.1686], ["Ga", 0.3333, 0.5, 0.1686], ["Ga", 0.5, 0.8333, 0.1686], ["Ga", 0.5, 0.3333, 0.1686], ["Ga", 0.6667, 0.6667, 0.1686], ["Ga", 0.8333, 1.0, 0.1686], ["Ga", 0.6667, 0.1667, 0.1686], ["Ga", 0.8333, 0.5, 0.1686], ["Ga", 0.0, 0.8333, 0.1686], ["Ga", 1.0, 0.3333, 0.1686], ["N", 0.0, 0.5, 0.1825], ["N", 0.1667, 0.8333, 0.1825], ["N", 0.0, 0.0, 0.1825], ["N", 0.1667, 0.3333, 0.1825], ["N", 0.3333, 0.6667, 0.1825], ["N", 0.3333, 0.1667, 0.1825], ["N", 0.5, 0.5, 0.1825], ["N", 0.6667, 0.8333, 0.1825], ["N", 0.5, 0.0, 0.1825], ["N", 0.6667, 0.3333, 0.1825], ["N", 0.8333, 0.6667, 0.1825], ["N", 0.8333, 0.1667, 0.1825], ["Ga", 0.0, 0.5, 0.2248], ["Ga", 0.1667, 0.8333, 0.2248], ["Ga", 0.0, 0.0, 0.2248], ["Ga", 0.1667, 0.3333, 0.2248], ["Ga", 0.3333, 0.6667, 0.2248], ["Ga", 0.3333, 0.1667, 0.2248], ["Ga", 0.5, 0.5, 0.2248], ["Ga", 0.6667, 0.8333, 0.2248], ["Ga", 0.5, 0.0, 0.2248], ["Ga", 0.6667, 0.3333, 0.2248], ["Ga", 0.8333, 0.6667, 0.2248], ["Ga", 0.8333, 0.1667, 0.2248], ["N", 0.1667, 0.6667, 0.2387], ["N", 0.3333, 1.0, 0.2387], ["N", 0.1667, 0.1667, 0.2387], ["N", 0.3333, 0.5, 0.2387], ["N", 0.5, 0.8333, 0.2387], ["N", 0.5, 0.3333, 0.2387], ["N", 0.6667, 0.6667, 0.2387], ["N", 0.8333, 1.0, 0.2387], ["N", 0.6667, 0.1667, 0.2387], ["N", 0.8333, 0.5, 0.2387], ["N", 0.0, 0.8333, 0.2387], ["N", 1.0, 0.3333, 0.2387], ["H", 0.3333, 1.0, 0.2608], ["H", 0.1667, 0.1667, 0.2608], ["H", 0.3333, 0.5, 0.2608], ["H", 0.5, 0.8333, 0.2608], ["H", 0.6667, 0.6667, 0.2608], ["H", 0.6667, 0.1667, 0.2608], ["H", 0.8333, 0.5, 0.2608], ["H", 0.0, 0.8333, 0.2608], ["H", 1.0, 0.3333, 0.2608], ["O", 0.6426, 0.6644, 0.7999], ["Hf", 0.7916, 0.8086, 0.8749], ["O", 0.8362, 0.5628, 0.7052], ["Al", 0.9793, 0.6095, 0.9486], ["Al", 0.6573, 0.8723, 0.7186], ["O", 0.3346, 0.4853, 0.9177], ["O", 0.6156, 0.9102, 0.7946], ["O", 0.4139, 0.1222, 0.9105], ["N", 0.8249, 0.6353, 0.9562], ["N", 0.4891, 0.0143, 0.9577], ["Hf", 0.4994, 0.6643, 0.9337], ["Al", 0.5118, 0.7022, 0.6649], ["O", 0.0924, 0.9638, 0.7017], ["O", 0.3741, 0.2186, 0.6471], ["Al", 0.3269, 0.3908, 0.7784], ["Al", 0.4767, 0.3482, 0.7294], ["Al", 0.1477, 0.5094, 0.7774], ["N", 0.5638, 0.8856, 0.6864], ["Hf", 0.9604, 0.9616, 0.729], ["N", 0.6973, 0.8986, 0.8527], ["O", 0.0868, 0.6476, 0.8645], ["O", 0.5457, 0.7411, 0.7454], ["O", 0.0015, 0.5806, 0.9124], ["O", 0.8236, 0.1604, 0.6504], ["Al", 0.3304, 0.9688, 0.821], ["Hf", 0.4949, 0.8523, 0.8659], ["Al", 0.4833, 0.1737, 0.945], ["N", 0.9772, 0.8493, 0.8988], ["O", 0.3344, 0.1873, 0.9589], ["O", 0.9347, 0.0409, 0.7998], ["Hf", 0.8089, 0.4194, 0.6778], ["Hf", 0.5304, 0.2812, 0.8155], ["Hf", 0.0721, 0.7881, 0.7818], ["O", 0.6132, 0.5294, 0.737], ["Al", 0.2783, 0.103, 0.7679], ["Al", 0.0962, 0.0974, 0.8236], ["O", 0.6326, 0.3232, 0.96], ["Al", 0.1791, 0.6601, 0.8334], ["O", 0.1687, 0.4998, 0.7032], ["O", 0.5507, 0.2808, 0.8592], ["O", 0.413, 0.2936, 0.7842], ["Al", 0.7699, 0.9851, 0.8178], ["O", 0.203, 0.8381, 0.6482], ["O", 0.5027, 0.0245, 0.6458], ["Al", 0.6554, 0.0606, 0.6689], ["O", 0.3598, 0.9622, 0.698], ["O", 0.8007, 0.1496, 0.8311], ["Al", 0.5179, 0.2243, 0.6652], ["N", 0.8771, 0.6934, 0.6506], ["O", 0.139, 0.7587, 0.9618], ["O", 0.215, 0.8666, 0.9097], ["N", 0.7821, 0.8096, 0.7041], ["O", 0.9712, 0.3091, 0.9093], ["O", 0.5951, 0.0522, 0.7436], ["O", 0.9289, 0.7281, 0.8111], ["Al", 0.1707, 0.344, 0.7196], ["O", 0.606, 0.428, 0.9086], ["Hf", 0.8657, 0.3544, 0.8191], ["N", 0.4205, 0.9795, 0.8549], ["Al", 0.3979, 0.3918, 0.6709], ["Al", 0.782, 0.661, 0.7244], ["O", 0.1236, 0.1138, 0.7558], ["Al", 0.0601, 0.7401, 0.8922], ["N", 0.183, 0.2826, 0.8071], ["Al", 0.4787, 0.5757, 0.7293], ["O", 0.2163, 0.9279, 0.7516], ["O", 0.7841, 0.2203, 0.7796], ["N", 0.2032, 0.0206, 0.8067], ["Al", 0.0211, 0.4636, 0.8852], ["O", 0.6668, 0.6997, 0.9075], ["Al", 0.6482, 0.4822, 0.9437], ["N", 0.477, 0.8212, 0.9107], ["O", 0.9851, 0.462, 0.9632], ["N", 0.4915, 0.4892, 0.959], ["O", 0.1565, 0.4246, 0.8703], ["O", 0.8817, 0.3534, 0.8623], ["O", 0.7155, 0.6095, 0.8557], ["O", 0.6668, 0.3457, 0.6445], ["Al", 0.1771, 0.5264, 0.6641], ["O", 0.0048, 0.0896, 0.8564], ["O", 0.4934, 0.093, 0.7997], ["Hf", 0.2764, 0.4662, 0.8327], ["Al", 0.3737, 0.8654, 0.6664], ["Hf", 0.3378, 0.8367, 0.9381], ["Al", 0.6152, 0.0615, 0.7805], ["Al", 0.5731, 0.4495, 0.8731], ["N", 0.9745, 0.0033, 0.6494], ["N", 0.4032, 0.4254, 0.8585], ["O", 0.5045, 0.3427, 0.6916], ["N", 0.7243, 0.4275, 0.8102], ["O", 0.4741, 0.5184, 0.6436], ["N", 0.6724, 0.8376, 0.9576], ["Hf", 0.164, 0.0243, 0.9206], ["Al", 0.5048, 0.0918, 0.7186], ["O", 0.3451, 0.6818, 0.8455], ["N", 0.3449, 0.5636, 0.789], ["N", 0.6406, 0.196, 0.6911], ["N", 0.3412, 0.6876, 0.6513], ["O", 0.9887, 0.1806, 0.7085], ["Hf", 0.6829, 0.0079, 0.9316], ["Al", 0.0514, 0.1943, 0.7787], ["O", 0.6576, 0.1033, 0.8929], ["O", 0.1512, 0.3249, 0.9611], ["O", 0.2319, 0.794, 0.8079], ["O", 0.1112, 0.7194, 0.7005], ["Al", 0.5136, 0.1288, 0.8799], ["Al", 0.0587, 0.5599, 0.7203], ["Al", 0.9918, 0.3154, 0.9467], ["O", 0.0951, 0.618, 0.7572], ["O", 0.2276, 0.2955, 0.6864], ["Al", 0.75, 0.6101, 0.8165], ["O", 0.354, 0.686, 0.9609], ["N", 0.0353, 0.9787, 0.9556], ["O", 0.4622, 0.5747, 0.6925], ["Al", 0.2712, 0.3752, 0.8877], ["O", 0.9231, 0.7779, 0.7498], ["O", 0.8006, 0.0096, 0.7398], ["Al", 0.8347, 0.8261, 0.664], ["Al", 0.0395, 0.7064, 0.6633], ["Hf", 0.8625, 0.1421, 0.8745], ["O", 0.6755, 0.7974, 0.6453], ["Hf", 0.0285, 0.1855, 0.666], ["Al", 0.1935, 0.8956, 0.7136], ["Hf", 0.8493, 0.2165, 0.7375], ["O", 0.1432, 0.371, 0.6437], ["O", 0.4259, 0.1746, 0.7391], ["O", 0.9067, 0.388, 0.7135], ["N", 0.3404, 0.3982, 0.7389], ["Al", 0.3116, 0.3457, 0.9434], ["Hf", 0.8485, 0.8397, 0.9372], ["N", 0.8215, 0.9853, 0.9076], ["N", 0.0072, 0.5221, 0.654], ["Al", 0.5341, 0.7189, 0.7848], ["N", 0.056, 0.3343, 0.7557], ["O", 0.223, 0.2269, 0.9109], ["O", 0.8348, 0.1658, 0.9599], ["N", 0.076, 0.4932, 0.814]]}, "definitions": "The barrier for holes is the channel's valence edge less the insulator's, and that for electrons is the insulator's conduction edge less the channel's. By our own rule, the glass's valence edge passes over one filled level for every 20 anions, which in oxides usually puts it 0.2 to 0.7 eV under the highest, and with nitrogen can put it further. Its conduction edge passes over up to as many empty levels that are spread over fewer than ten atoms.", "run_times": ["r²SCAN and HSE06 on the channel's crystal (4 atoms): 11 s on 16 vCPUs (Intel Xeon).", "melt, quench and vibrations of the glass with PET-MAD, 6 runs (122 atoms): 1,788 to 2,610 s each on 4 vCPUs (AMD EPYC, Intel Xeon).", "r²SCAN relaxation of the glass in the DFT code, 6 runs (122 atoms): 153 to 693 s each on 16 vCPUs (AMD EPYC).", "levels of the glass in the DFT code, once with HSE06 and twice with dielectric-dependent PBE0, 6 runs (122 atoms): 315 to 506 s each on 16 vCPUs (AMD EPYC).", "melt and quench of the insulator on the channel with PET-MAD, 10 runs (305 atoms): 1,012 to 1,659 s each on 16 vCPUs (AMD EPYC, Intel Xeon).", "r²SCAN relaxation of the stack in the DFT code, 10 runs (395 atoms): 404 to 1,120 s each on 16 vCPUs (Intel Xeon)."]}